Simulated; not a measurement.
{"conductor": "Ir (fcc)", "grain_boundary": "asymmetric 35.4° boundary (1 -4 1)/(-11 -4 5) (Σ27)", "guest": "C", "series": ["One C atom in each repeat of the asymmetric 35.4° boundary (1 -4 1)/(-11 -4 5) (Σ27) of Ir (fcc)"], "method_of_the_energies": "Plane-wave PAW DFT in our DFT code, at 0 K, without vibrations or spin–orbit coupling. The periodic cell has 200 atoms, and two boundaries about 15 Å apart, which an inversion makes alike. r²SCAN relaxed its atoms (to 0.015 eV/Å, on a coarser mesh, and without the program's test for saddles) and its third vector. The energies are single points on a mesh of 22 k-points in the whole zone, in a single layer along the normal, with a Gaussian smearing of 0.15 eV extrapolated to none, and with the search for lower electronic states on. Those in PBEsol and RPBE are on r²SCAN's structures, scaled evenly to each method's own bulk volume. The plane waves fade out smoothly around 570 eV in r²SCAN, 510 eV in PBEsol and 510 eV in RPBE. The segregation energy is the cost of moving the guest to the boundary from the perfect crystal, so a negative one favours the boundary. In the perfect crystal the guest has the lowest of 3 forms that r²SCAN relaxed, in holes that a learned potential proposed or in an atom's place. That cell is fixed, and has 144 sites and 70 k-points. Any of the host's atoms that are gained or lost count at the bulk's energy. The clean boundary has the same cutoffs and k-points.", "method_of_the_resistance": "Landauer transmission at zero bias between two semi-infinite perfect crystals, from plane-wave PAW DFT in our DFT code, in r²SCAN, PBEsol, LAK (the meta-GGA of Lebeda, Aschebrock and Kümmel) and PBEsol+SOC (with spin–orbit coupling), all on one structure. The junction's potential comes from a slab of 298 atoms, with about 15 Å or more of each crystal, k-points that span 38 Å or more, a Gaussian smearing of 0.1 eV and no search for lower electronic states. Each crystal's potential comes from a bulk run of its own. The plane waves fade out smoothly around 570 eV in r²SCAN, 510 eV in PBEsol, 570 eV in LAK and 510 eV in PBEsol+SOC. The conductance per area, G, is averaged over the electrons' energies at 300 K, with the atoms at rest, and is summed over 50 inequivalent k-points in r²SCAN, on a fixed mesh of 12×8. With G₁ and G₂ the perfect crystals' ballistic conductances, the specific resistance is 1/G − (1/G₁ + 1/G₂)/2, a formula that takes the arriving electrons' directions to be randomised. 1 fΩ m² is 10⁻¹⁵ Ω m². The junction is one boundary of the periodic cell, cut midway to the next on each side, and not relaxed again. The program's second, refined self-consistent run was left out.", "structure_found_by": "The clean boundary is the lowest that r²SCAN relaxed after a search on learned potentials. The learned potential PET-MAD relaxed one C atom in each of 173 of the boundary's holes, which gave 148 unlike sites that lie within 4 Å of its plane and beside a disturbed atom. This series takes that potential's three lowest, and others spread evenly over its ranks. This one was number 76 from the lowest, and r²SCAN relaxed it, with no annealing. The guests repeat with the cell.", "tests": "For three lone O and C atoms at such boundaries in Ru and Cu, finer meshes at the boundary changed the segregation energy by at most 0.025 eV (2.5%). A finer sum over k-points, with 15 Å of each crystal in place of 11, changed the added resistance by at most 3% of itself. Thicker grains weren't tested with a guest. Without one, grains about 1.7 times as thick changed the resistance by 7% in MoSi2, by 4% in Cu and by under 2% in seven other conductors. On 15 ordered grain boundaries in 11 conductors, 25 Å of each crystal in the slab changed the resistance by at most 0.5%. As a second code, SIESTA with TBtrans repeated 21 of our smaller general boundaries and faults in PBEsol, on the same structures and by the same formula. Of those, 9 had guests, and all were drawn at random. Our DFT code's whole resistance differed from SIESTA's by a median 0.9%, and by at most 19%.", "lab_check": "We found no usable measurement of what a known amount of an impurity adds to a boundary's resistance. On elemental metals' clean boundaries this method missed its lab check, as in earlier studies, since real polycrystals resisted up to several times as much. These energies haven't been compared with measurements.", "geometry": {"chosen": "At random, from the boundaries with unlike planes on the two sides that fit a small periodic cell, are turned by over 15° and lie over 10° from a symmetric one, leaving out those near Σ3 to Σ11. It stands for a general boundary, but isn't a draw from a real film's.", "lower grain": {"plane": "(1 -4 1)", "along_x": "[1 0 -1]"}, "upper grain": {"plane": "(-11 -4 5)", "along_x": "[1 -4 -1]"}, "disorientation_deg": 35.4, "that_smallest_equivalent_rotation's_axis_from_the_boundary's_normal_deg": 18, "sigma": 27, "largest_strain_of_either_grain_in_the_plane_percent": 0.0, "r²SCAN_lattice_constants_A": [3.845, 3.845, 3.845]}, "doubts": ["Some of these results are doubtful; see the notes after them."], "guests_per_nm2": 1.06, "segregation_energy_eV": {"r²SCAN": -0.73, "PBEsol": -0.56, "RPBE": -0.56}, "second_code": {"about": "The segregation energy in eV, from r²SCAN single points without spin in both programs, on the same structures and the same coarser k-points. VASP's cutoff is 600 eV.", "our DFT code": -0.723, "VASP": -0.705, "difference_percent": -2.5}, "resistance": {"r²SCAN": {"specific_resistance_fOhm_m2": 0.676, "conductance_per_fOhm_m2": 0.8564, "perfect_crystal's_ballistic_conductance_per_fOhm_m2": {"lower grain": 2.06, "upper grain": 2.02}, "percent_of_channels_reflected": {"lower grain": 58.3, "upper grain": 57.5}, "percent_that_must_reflect_for_want_of_a_channel_at_the_same_wavevector_of_this_cell": {"lower grain": 5.0, "upper grain": 3.0}, "change_in_the_resistance_on_every_other_k_point_percent": 1.2}, "PBEsol": {"specific_resistance_fOhm_m2": 0.665, "conductance_per_fOhm_m2": 0.8676, "perfect_crystal's_ballistic_conductance_per_fOhm_m2": {"lower grain": 2.07, "upper grain": 2.03}, "percent_of_channels_reflected": {"lower grain": 58.0, "upper grain": 57.3}, "percent_that_must_reflect_for_want_of_a_channel_at_the_same_wavevector_of_this_cell": {"lower grain": 5.0, "upper grain": 3.0}, "change_in_the_resistance_on_every_other_k_point_percent": 0.9}, "LAK": {"specific_resistance_fOhm_m2": 0.705, "conductance_per_fOhm_m2": 0.8302, "perfect_crystal's_ballistic_conductance_per_fOhm_m2": {"lower grain": 2.02, "upper grain": 1.98}, "percent_of_channels_reflected": {"lower grain": 58.9, "upper grain": 58.2}, "percent_that_must_reflect_for_want_of_a_channel_at_the_same_wavevector_of_this_cell": {"lower grain": 5.0, "upper grain": 3.0}, "change_in_the_resistance_on_every_other_k_point_percent": 1.4}, "PBEsol+SOC": {"specific_resistance_fOhm_m2": 0.71, "conductance_per_fOhm_m2": 0.8144, "perfect_crystal's_ballistic_conductance_per_fOhm_m2": {"lower grain": 1.94, "upper grain": 1.93}, "percent_of_channels_reflected": {"lower grain": 58.0, "upper grain": 57.7}, "percent_that_must_reflect_for_want_of_a_channel_at_the_same_wavevector_of_this_cell": {"lower grain": 4.0, "upper grain": 3.0}, "change_in_the_resistance_on_every_other_k_point_percent": 0.1}}, "its_range_across_methods_as_percent_of_their_mean": 6.6, "resistivity_that_one_such_boundary_across_a_line_every_10_nm_would_add_uOhm_cm": {"r²SCAN": 6.76, "PBEsol": 6.65, "LAK": 7.05, "PBEsol+SOC": 7.1}, "the_clean_boundary": {"r²SCAN_energy_J_m2": 1.98, "specific_resistance_fOhm_m2": {"r²SCAN": 0.622, "PBEsol": 0.611, "LAK": 0.649, "PBEsol+SOC": 0.649}}, "added_resistance": {"fOhm_m2": {"r²SCAN": 0.054, "PBEsol": 0.054, "LAK": 0.056, "PBEsol+SOC": 0.062}, "as_percent_of_the_clean": {"r²SCAN": 8.7, "PBEsol": 8.9, "LAK": 8.6, "PBEsol+SOC": 9.5}, "agreement": "Every method has the resistance rise.", "fOhm_m2_on_every_other_k_point": {"r²SCAN": 0.053, "PBEsol": 0.053, "LAK": 0.054, "PBEsol+SOC": 0.062}}, "the_boundary": {"about": "In r²SCAN, against the perfect crystal with as many atoms. An atom is disturbed if its dozen or so nearest neighbours lie, as a root mean square, over 0.27 Å from their places on either side. Those counts, the distances and the holes are of the host's atoms alone. A guest's neighbours reach to 1.25 times its shortest bond to another element, allowing for the atoms' sizes.", "guests": [{"height_over_the_boundary's_plane_A": 3.1, "neighbours_A": [["Ir", 1.93], ["Ir", 1.99], ["Ir", 2.0], ["Ir", 2.05]], "Voronoi_volume_A3": 11.1, "Bader_charge_e": -0.47}], "the_guest_in_the_bulk": {"sort": "an added atom", "neighbours_A": [["Ir", 2.03], ["Ir", 2.03], ["Ir", 2.03], ["Ir", 2.03], ["Ir", 2.03], ["Ir", 2.03]], "Voronoi_volume_A3": 8.4, "Bader_charge_e": -0.67}, "farthest_that_a_host_atom_moved_A": 1.19, "with_the_guests": {"repeat's_area_A2": 94.1, "excess_volume_A3_per_A2": 0.47, "disturbed_atoms_per_nm2": 46.8, "thickness_of_their_layer_A": 9.0, "change_in_pairs_within_3.28_A_per_nm2": {"Ir–Ir": -29.8}, "shortest_distances_A": {"Ir–Ir": {"here": 2.5, "in_the_bulk": 2.72}}, "roomiest_hole's_distance_to_its_atoms_A": {"here": 2.19, "in_the_bulk": 1.92}}, "clean": {"repeat's_area_A2": 94.1, "excess_volume_A3_per_A2": 0.39, "disturbed_atoms_per_nm2": 39.3, "thickness_of_their_layer_A": 6.6, "change_in_pairs_within_3.28_A_per_nm2": {"Ir–Ir": -24.4}, "shortest_distances_A": {"Ir–Ir": {"here": 2.48, "in_the_bulk": 2.72}}, "roomiest_hole's_distance_to_its_atoms_A": {"here": 2.18, "in_the_bulk": 1.92}}}, "structure": {"repeat_in_the_plane_A": [[8.1564, 0.0, 0.0], [2.7188, 11.5349, 0.0]], "lower_crystal": {"fills_the_heights_below_A": 0.0, "vectors_A": [[-2.7188, 0.0, 0.0], [0.0, -11.5349, 0.0], [1.3594, -4.4858, 0.4531]], "atoms_A": [["Ir", 0.68, 2.243, -0.227]]}, "atoms_between_A": [["Ir", 10.215, 9.296, 0.256], ["Ir", 7.479, 9.312, 0.273], ["Ir", 4.755, 9.305, 0.276], ["Ir", 6.116, 4.788, 0.62], ["Ir", 8.828, 4.809, 0.659], ["Ir", 3.405, 4.8, 0.663], ["Ir", 2.023, 0.31, 1.112], ["Ir", 4.751, 0.33, 1.131], ["Ir", 7.479, 0.319, 1.15], ["Ir", 8.834, 7.393, 1.601], ["Ir", 6.116, 7.371, 1.627], ["Ir", 3.407, 7.393, 1.631], ["Ir", 4.767, 2.865, 1.978], ["Ir", 7.46, 2.869, 1.979], ["Ir", 2.034, 2.856, 2.005], ["Ir", 8.866, 9.923, 2.509], ["Ir", 6.097, 9.935, 2.53], ["Ir", 3.426, 9.947, 2.569], ["Ir", 2.025, 5.429, 2.892], ["Ir", 7.474, 5.459, 2.904], ["Ir", 4.786, 5.453, 2.918], ["Ir", 3.351, 0.953, 3.395], ["Ir", 6.122, 0.957, 3.399], ["Ir", 0.692, 0.944, 3.458], ["Ir", 2.034, 8.01, 3.889], ["Ir", 7.478, 8.022, 3.896], ["Ir", 4.773, 8.05, 3.995], ["Ir", 3.422, 3.517, 4.182], ["Ir", 8.777, 3.502, 4.206], ["Ir", 6.123, 3.509, 4.254], ["Ir", 7.48, 10.584, 4.666], ["Ir", 10.203, 10.586, 4.78], ["Ir", 4.723, 10.65, 4.948], ["Ir", 3.4, 6.099, 5.06], ["Ir", 8.841, 6.069, 5.134], ["Ir", 6.155, 6.101, 5.226], ["Ir", 4.73, 1.683, 5.532], ["Ir", 7.483, 1.625, 5.635], ["Ir", 1.999, 4.026, 6.242], ["Ir", 6.183, 8.706, 6.253], ["Ir", 3.169, 8.538, 6.306], ["Ir", 7.497, 4.117, 6.487], ["Ir", 4.81, 4.157, 6.506], ["Ir", 8.745, 9.799, 6.785], ["Ir", 1.761, 1.472, 6.871], ["Ir", 6.621, 11.293, 6.962], ["Ir", 9.082, 7.324, 7.286], ["Ir", 3.138, 5.966, 7.554], ["Ir", 4.39, 10.425, 7.743], ["Ir", 6.488, 6.073, 7.864], ["Ir", 7.608, 0.396, 7.903], ["Ir", 5.349, 1.904, 8.065], ["Ir", 3.1, 3.392, 8.389], ["Ir", 8.983, 4.942, 8.463], ["Ir", 4.605, 7.908, 8.631], ["Ir", 2.249, 9.41, 8.789], ["Ir", 7.323, 8.287, 8.911], ["Ir", 8.125, 10.889, 9.064], ["Ir", 3.102, 0.88, 9.172], ["Ir", 0.83, 2.328, 9.279], ["Ir", 6.769, 3.863, 9.345], ["Ir", 4.549, 5.36, 9.626], ["Ir", 2.209, 6.919, 9.757], ["Ir", 5.784, 9.908, 10.137], ["Ir", 3.543, 11.336, 10.166], ["C", 8.567, 7.625, 10.227], ["Ir", 6.731, 1.322, 10.305], ["Ir", 4.5, 2.8, 10.537], ["Ir", 2.216, 4.289, 10.69], ["Ir", 8.054, 5.793, 10.838], ["Ir", 5.818, 7.318, 10.978], ["Ir", 3.545, 8.8, 11.11], ["Ir", 9.451, 10.322, 11.281], ["Ir", 4.477, 0.237, 11.423], ["Ir", 2.185, 1.726, 11.577], ["Ir", 8.077, 3.199, 11.68], ["Ir", 5.852, 4.728, 11.865], ["Ir", 3.563, 6.221, 12.01], ["Ir", 9.366, 7.805, 12.11], ["Ir", 7.154, 9.25, 12.362], ["Ir", 4.904, 10.721, 12.489], ["Ir", 8.083, 0.666, 12.621], ["Ir", 5.839, 2.167, 12.781], ["Ir", 3.562, 3.658, 12.924], ["Ir", 1.29, 5.153, 13.071], ["Ir", 7.171, 6.668, 13.242], ["Ir", 4.904, 8.15, 13.378], ["Ir", 2.646, 9.637, 13.513], ["Ir", 8.546, 11.146, 13.706], ["Ir", 3.549, 1.109, 13.831], ["Ir", 1.265, 2.591, 13.961], ["Ir", 7.187, 4.101, 14.153], ["Ir", 4.912, 5.583, 14.269], ["Ir", 2.643, 7.076, 14.431], ["Ir", 8.545, 8.572, 14.588], ["Ir", 6.262, 10.076, 14.751], ["Ir", 1.285, 0.041, 14.892], ["Ir", 7.187, 1.541, 15.05], ["Ir", 4.915, 3.022, 15.189], ["Ir", 2.639, 4.513, 15.324]], "upper_crystal": {"fills_the_heights_above_A": 15.419, "vectors_A": [[8.1564, 0.0, 0.0], [2.7188, 11.5349, 0.0], [-2.2657, 1.4953, 0.151]], "atoms_A": [["Ir", 2.649, 4.518, 15.343]]}}, "notes_on_the_results": {"doubts": ["The host has changed its form, which the added resistance includes. With the guests taken out again, r²SCAN relaxes it to 1.04 eV a repeat above the clean form, where it has 0.68 fΩ m² against the clean form's 0.622."]}, "run_times": ["relaxations of the guest in the boundary's holes, on the learned potential PET-MAD (200 atoms): 904 s on 32 vCPUs (AMD EPYC).", "r²SCAN relaxation of the boundary with its guest, in our DFT code (200 atoms): 16 s on one H100.", "r²SCAN relaxation of the clean boundary, in our DFT code (198 atoms): 70 s on 32 vCPUs (AMD EPYC).", "relaxations of the guest in the perfect crystal's holes, on the learned potential PET-MAD (145 atoms): 71 s on 32 vCPUs (AMD EPYC).", "r²SCAN relaxation of the guest in the perfect crystal, in our DFT code, 3 runs (144 to 145 atoms): 13 to 32 s each on one H200.", "r²SCAN single point of the perfect supercell, in our DFT code, 2 runs (144 atoms): 12 to 70 s each on one H200.", "r²SCAN single point of the guest in the perfect crystal, in our DFT code (145 atoms): 108 s on one H200.", "PBEsol relaxation of the bulk, in our DFT code (1 atoms): 6 s on 16 vCPUs (AMD EPYC).", "PBEsol single point of the guest in the perfect crystal, in our DFT code (145 atoms): 63 s on one H200.", "PBEsol single point of the perfect supercell, in our DFT code (144 atoms): 47 s on one H200.", "RPBE relaxation of the bulk, in our DFT code (1 atoms): 9 s on 16 vCPUs (AMD EPYC).", "RPBE single point of the guest in the perfect crystal, in our DFT code (145 atoms): 61 s on one H200.", "RPBE single point of the perfect supercell, in our DFT code (144 atoms): 40 s on one H200.", "r²SCAN single point of the bicrystal with its guests, in our DFT code (200 atoms): 86 s on one H100.", "r²SCAN single points of the grains' perfect crystals, in our DFT code (1 atoms): 15 s on one H200.", "PBEsol single point of the bicrystal with its guests, in our DFT code (200 atoms): 1,596 s on 32 vCPUs (Intel Xeon).", "PBEsol single points of the grains' perfect crystals, in our DFT code (1 atoms): 12 s on one H100.", "RPBE single point of the bicrystal with its guests, in our DFT code (200 atoms): 2,070 s on 32 vCPUs (Intel Xeon).", "RPBE single points of the grains' perfect crystals, in our DFT code (1 atoms): 11 s on one H100.", "r²SCAN single point of the bicrystal, in our DFT code (198 atoms): 78 s on one H200.", "PBEsol single point of the bicrystal, in our DFT code (198 atoms): 35 s on one H100.", "RPBE single point of the bicrystal, in our DFT code (198 atoms): 37 s on one H100.", "r²SCAN transmission in our DFT code, 3 runs (297 to 298 atoms): 262 to 270 s each on one H100.", "PBEsol transmission in our DFT code, 2 runs (297 to 298 atoms): 223 to 238 s each on one H100.", "LAK transmission in our DFT code, 2 runs (297 to 298 atoms): 265 to 277 s each on one H100.", "transmission in our DFT code, with no result as it ran out of memory, 2 runs: 151 to 172 s each on one H100.", "PBEsol+SOC transmission in our DFT code, in which at least one calculation stopped for want of memory, 2 runs: 4 to 10 s each on 32 vCPUs (AMD EPYC, Intel Xeon).", "PBEsol+SOC transmission in our DFT code, 2 runs (297 to 298 atoms): 2,487 to 2,691 s each on one H100.", "r²SCAN relaxation of the boundary with its guests taken out again, in our DFT code (198 atoms): 325 s on 32 vCPUs (AMD EPYC)."]}